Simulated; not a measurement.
{"formula": "MgIn6WO12", "space_group": "P-1", "property": "effective masses", "method": {"name": "r²SCAN+U without spin–orbit coupling or phonons, as the bare bands' conductivity masses, averaged over each edge's carriers at 300 K", "program": "The DFT code and BoltzTraP2 26.3.1"}, "notes": ["A carrier's mass is the harmonic mean over directions.", "The distance to the next band is the least at one k-point, among the states within 0.1 eV of the edge.", "Spin–orbit coupling on its heavy atoms can change the masses markedly.", "The moments are held in their order, which a real crystal may have lost at 300 K. Another order, even of nearly the same energy, can halve or double a heavy mass.", "Values are capped at 50 mₑ. A heavier mass is only rough, and the interpolation's noise can make it far too light.", "These masses can depend strongly on the U, and with the same U two codes differed by a quarter in one of our tests. Real carriers in such a crystal may hop as small polarons, which are left out.", "The remaining notes are on the crystal's structure and ground state.", "The crystal's structure is within 0.1 Å of space group R-3.", "The gap in r²SCAN+U may be too narrow, but a U on Mo or W can also open a gap in a crystal that is really a metal.", "The magnetic orders were compared without spin–orbit coupling, which is strong on W, and can change which is lowest.", "r²SCAN+U can choose the wrong magnetic order, or give one to a crystal that really has none.", "With a U, an order of the d orbitals can distort a crystal far more than it really does."], "caution": "Some of these results are doubtful; see the notes after them.", "structure": {"cell": {"a": 6.303, "b": 6.316, "c": 6.351, "alpha": 92.33, "beta": 91.85, "gamma": 91.74}, "sites": [["Mg", "1a", 0, 0, 0], ["In", "2i", 0.0569, 0.7613, 0.574], ["In", "2i", 0.2414, 0.4252, 0.9444], ["In", "2i", 0.4253, 0.9418, 0.2377], ["W", "1h", 0.5, 0.5, 0.5], ["O", "2i", 0.0433, 0.6879, 0.8964], ["O", "2i", 0.0967, 0.9524, 0.3101], ["O", "2i", 0.1993, 0.4241, 0.5811], ["O", "2i", 0.3079, 0.0959, 0.9568], ["O", "2i", 0.424, 0.8046, 0.5679], ["O", "2i", 0.4302, 0.5866, 0.1918]], "relaxed_in": "r²SCAN+U (U = 3 eV on W)", "starting_structure": "a calculated one from the Materials Project"}, "values": {"electron_mass_mₑ": 0.28, "electron_masses_by_direction_mₑ": {"at 15° from [110]": 0.29, "across that direction": 0.27}, "electron_density_of_states_mass_mₑ": 0.27, "effective_density_of_conduction_states_at_300_K_per_cm3": 3.5e+18, "distance_to_the_next_conduction_band_of_its_spin_eV": 1.53, "hole_mass_mₑ": 22, "hole_masses_by_direction_mₑ": {"at 4° from [1−11]": 14, "at 17° from [10−1]": 20, "at 15° from [011]": "over 50"}, "hole_density_of_states_mass_mₑ": 12, "effective_density_of_valence_states_at_300_K_per_cm3": 1.1e+21, "distance_to_the_next_valence_band_of_its_spin_eV": 0.06}, "ground_state": {"method": "r²SCAN+U", "program": "dft", "energy_above_hull_meV_per_atom": 57, "magnetic_order": "antiferromagnetic"}, "notes_on_the_results": {"notes": ["Holes: 13.9 mₑ at 4° from [1−11], 19.7 at 17° from [10−1] and 69 at 15° from [011], with a harmonic mean of 21.9. Their density-of-states mass, with all bands and valleys, is 12.3 mₑ. At the edge's own wavevector, the next band of its spin lies 0.23 eV lower. Among the states within 0.1 eV of the edge, that vertical distance falls to about 0.06 eV.", "The magnetic cell is twice as large as the crystal's primitive cell. That folds the bands, so the next band can be the same one, brought from another wavevector.", "The remaining notes are on the crystal's structure and ground state.", "The crystal's relaxation began in space group R-3 with 20 atoms in the primitive cell, and didn't keep that symmetry.", "Learned potentials relaxed some other structures of this formula and put them higher, and DFT didn't calculate them, so one may still be lower.", "The lowest calculated mixture of competing phases rests on the fitted energy of W, with which that metal's compounds are usually off by 0.1 eV for each of its atoms, and seldom by over 0.3. Alloys and other metal-rich compounds of W are left out in r²SCAN+U, and one of them might lower the mixture."], "on_the_method": {"known_error": "We have no test on magnets or on bands as narrow as its holes', whose masses depend strongly on the functional and the U, and whose real carriers often hop as small polarons."}}, "run_times": {"this_property": ["r²SCAN+U single point with band energies, 7 runs (40 atoms, 90 k-points, spin-polarised): from 49 s (bands at 1 k-point) to 3.6 min (bands at 320 k-points) on 16 vCPUs (AMD EPYC), summing to 17 min.", "BoltzTraP2, band interpolation and Boltzmann transport (40 atoms, 6 bands, 598 irreducible k-points): 24 s on 4 vCPUs (AMD EPYC).", "Together these used 4.5 vCPU-hours."]}}